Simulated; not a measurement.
{"formula": "NaNbO3", "space_group": "Pmc2_1", "property": "spin–orbit splittings at the band edges", "method": {"name": "r²SCAN with spin–orbit coupling", "program": "dft", "known_error": "In our tests on 11 semiconductors with no atom heavier than tellurium, r²SCAN's split-off energies were typically 5% under the measured ones (in Carrier and Wei, arXiv:cond-mat/0403409), while its gaps are usually too narrow, and its spin splittings have had only one test against measurement (Sakano et al., arXiv:1205.3005)."}, "notes": ["The bands, and so the gap, were made self-consistent with spin–orbit coupling, with no atom moved.", "Coordinates of k are in the reciprocal axes of the conventional cell.", "The remaining notes are on the crystal's structure and ground state.", "The gap in r²SCAN is typically 20 to 30% too narrow, by our tests."], "structure": {"cell": {"a": 7.735, "b": 5.51, "c": 5.579}, "sites": [["Na", "2a", 0, 0.2392, 0], ["Na", "2b", 0.5, 0.2405, 0.0354], ["Nb", "4c", 0.2506, 0.2564, 0.5156], ["O", "2a", 0, 0.1854, 0.4886], ["O", "2b", 0.5, 0.3172, 0.4646], ["O", "4c", 0.2174, 0.4591, 0.1947], ["O", "4c", 0.2847, 0.0417, 0.7726]], "relaxed_in": "r²SCAN", "starting_structure": "a calculated one from the Materials Project"}, "values": {"r²SCAN_gap_without_the_coupling_eV": 2.89, "r²SCAN_gap_with_the_coupling_eV": 2.89, "valence_top_at": "near k = (0, 0.04, 0)", "conduction_bottom_at": "Γ", "valence_spin_splitting_meV": 5, "valence_spin_splitting_coefficient_α_eV_Å": 0.06, "conduction_spin_splitting_meV": 0, "conduction_spin_splitting_coefficient_α_eV_Å": "under 0.05"}, "measured": ["Measured: optical gap 3.52 eV (at an unstated temperature, from a diffuse-reflectance Tauc plot, on a powder).", "Measured: optical gap 3.52 eV (orthorhombic, powder, diffuse reflectance Tauc plot)."], "ground_state": {"method": "r²SCAN", "program": "dft", "energy_above_hull_meV_per_atom": 0, "magnetic_order": "none"}, "notes_on_the_results": {"notes": ["Without the coupling, neither edge is a threefold level that lies clear of the other bands, so no split-off energy is given.", "Spins at the valence edge: the band's two branches lie 5.0 meV apart. The edge lies 0.048 Å⁻¹ from Γ, where time reversal makes them meet, and 1.5 meV higher than the band there. Near Γ they part by 2αk, with a linear coefficient α of 0.06 eV Å along [0 1 0] and next to nothing across it. The spins keep mostly to one axis, along [1 0 0]. Their component along it makes up 99% of their squared length, with each direction of k weighted by its splitting squared. Rashba's pattern makes up 60% of the spins' squared length, with the same weights.", "Spins at the conduction edge: the band's two branches lie within 1 meV of each other. Near Γ they have no splitting that is linear in k, or one with a coefficient under 0.05 eV Å. The fit gives about 0.017, which is too small to be resolved here."]}, "run_times": {"this_property": ["r²SCAN+SOC single point with band energies (20 atoms, 36 k-points, with a search for the band edges over many further k-points): 47 s on 16 vCPUs (AMD EPYC)."]}}